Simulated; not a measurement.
{"material": "amorphous MgAl₂O₄", "defect": "Ti in place of Mg", "method": "These results are calculated by density functional theory, in the hybrid HSE06 unless a key names another functional. The film is modelled by 6 periodic cells, with no surface, which were chosen from 8 for a low energy and a wide gap. First the learned potential PET-MAD-S 1.6 quenched them from the melt at about 60 K/ps, with springs to keep hot anions from pairing. r²SCAN then aged each by keeping whichever of over 100 local disturbances lowered it, and r²SCAN+rVV10 relaxed it to zero stress. Plain r²SCAN then relaxed its atoms once more. Each site is a random Mg atom of a cell. The film only relaxes about the defect, and isn't melted or annealed with it, so an impurity that was there during growth may be bonded otherwise. Our plane-wave PAW DFT code relaxed each charge at fixed volume and spin, first in r²SCAN (500 eV) from distorted starts and from the neighbouring charges' structures, and then in HSE06 (450 eV) from the best of those, at the k-point (¼, ¼, ¼), with Γ too for the band edges. Spin–orbit coupling and zero-point motion are left out. Charged cells have Kumagai and Oba's correction, and vertical levels that of Gake et al., both in our own code, with the film's dielectric constants from perturbation theory in r²SCAN, at Γ in one to three of its cells.", "known_error": "In our tests, mostly on vacancies, H and main-group guests in oxides and nitrides, a site's thermodynamic level in HSE06 moved by 0.05 eV in VASP at the same structures (root mean square), by 0.2 in a cell four times as large, and by 0.2 with 60% more starts, which moved a mean of six sites by 0.1. Most hardly moved, and a few by 1 eV or more. Those starts moved HSE06's vertical levels by 0.4 eV, and formation energies in both HSE06 and r²SCAN by 0.2, apart from two sites in Si₃N₄. Where we compared them, HSE06's gaps of such cells lay from about 1.5 eV under measured ones (SiO₂ and AlN) to about 1 over (Nb₂O₅), so whether a level near an edge is in a real film's gap isn't settled.", "check_against_measurements": "In HSE06, eleven vertical levels in amorphous oxides were 0.9 eV from measured absorption, photoemission and detrapping energies (root mean square), which misses our bar of 0.6, though an absorption also has the attraction that these leave out. The error in a change was 1.2 eV, against 2.1 for predicting none. HSE06's thermodynamic levels in two silicate glasses failed against redox potentials in melts: under 80% of pairs were in order, and changes were worse than predicting none. A melt compensates each charge and these cells don't, and the errors follow the defect's charge, by about 1 eV for each unit.", "definitions": "A level is the Fermi level at which two relaxed charges are equal in energy, whatever barrier lies between them. A vertical level keeps the atoms of its first charge, and has no attraction between electron and hole. Each method's edges are its own highest filled and lowest empty levels of the same cell with nothing added. They can be tail states, and they and the film's own traps can lie on the miscoordinated atoms that a fast quench leaves. U is the level at which a charge gains an electron less that at which it loses one. It is given only at sites where every carrier is on or beside the defect, and the spin on the Ti changes in both steps with no bond between anions made or broken, so its mean needn't be the difference of the mean levels. A carrier counts as spread if under about half of it lies in a sphere of 15 atoms' volume. So small a cell can't hold a shallow, hydrogen-like state. A state with no unpaired electron is spin-restricted. Each method has its own state of each charge, which is the lowest that it found, except that one with a spread carrier has to be 0.7 eV lower to count, and one with a carrier trapped elsewhere 0.5 eV. Charges that weren't tried can be lower, as the film itself can trap further carriers. A bond is any contact within 0.45 Å of the covalent radii's sum that no third atom bridges at over 80°. Formation energies have the Fermi level at the method's own valence edge, and exchange atoms with ω-Ti and hcp Mg. They leave out what the glass itself gained, where undoing the defect shows a gain. If the Ti held all the change, its formal valence would be the charge plus 2. An atom's spin or share is that in its Voronoi cell.", "charges_tried": ["+2", "+1", "0", "−1"], "site": "2 of 6", "place_angstrom": [6.69, 2.31, 6.57], "bonds_of_the_Mg_that_was_there_in_r2scan": "O at 1.98, O at 2.02, O at 2.05, O at 2.09 Å", "the_host_cells_atoms_by_number_of_bonds_in_r2scan": {"Al": {"4": 19, "5": 10, "6": 1}, "Mg": {"4": 4, "5": 9, "6": 2}, "O": {"3": 37, "4": 21, "5": 2}}, "structure_before_relaxing_made_from_the_r2scan_host": {"lattice_angstrom": [[10.56, -0.087, -0.079], [-0.087, 10.398, -0.064], [-0.079, -0.064, 10.537]], "positions_angstrom": {"Al1": [5.94, 4.64, 3.95], "Al2": [5.95, 8.76, 10.22], "Al3": [5.32, 10.09, 2.38], "Al4": [1.57, 4.06, 5.1], "Al5": [8.89, 0.0, 6.68], "Al6": [9.71, 3.0, 6.85], "Al7": [7.87, 10.24, 4.1], "Al8": [3.29, 1.62, 6.0], "Al9": [7.21, 6.09, 9.44], "Al10": [3.18, 3.06, 10.16], "Al11": [3.85, 9.22, 8.39], "Al12": [7.29, 5.31, 6.71], "Al13": [7.19, 7.39, 4.43], "Al14": [5.62, 9.8, 5.71], "Al15": [7.66, 0.69, 9.35], "Al16": [1.58, 4.3, 8.34], "Al17": [3.23, 5.03, 2.87], "Al18": [1.91, 7.24, 1.39], "Al19": [8.94, 4.17, 0.92], "Al20": [9.5, 0.74, 1.58], "Al21": [7.02, 2.3, 2.41], "Al22": [2.99, 9.63, 4.07], "Al23": [2.11, 7.1, 7.51], "Al24": [0.29, 9.25, 0.01], "Al25": [0.28, 5.65, 2.69], "Al26": [8.62, 8.23, 8.34], "Al27": [1.85, 6.88, 4.58], "Al28": [1.07, 2.92, 1.7], "Al29": [1.96, 0.83, 8.61], "Al30": [5.17, 1.2, 8.77], "Mg31": [10.23, 6.02, 9.62], "Mg32": [3.83, 2.1, 2.9], "Mg33": [4.25, 4.38, 7.03], "Mg34": [10.3, 2.08, 9.4], "Mg35": [4.41, 6.1, 9.24], "Mg36": [8.94, 4.28, 4.41], "Mg37": [4.57, 6.79, 5.51], "Mg38": [6.35, 3.65, 9.91], "Mg39": [0.56, 1.37, 4.51], "Mg40": [9.75, 6.82, 6.17], "Mg41": [5.39, 6.77, 1.65], "Mg42": [0.98, 9.42, 6.35], "Mg43": [2.75, 0.15, 0.73], "Mg44": [10.33, 8.89, 3.32], "O45": [0.87, 0.31, 9.89], "O46": [1.13, 6.06, 8.43], "O47": [6.85, 2.01, 8.51], "O48": [5.71, 8.7, 1.39], "O49": [0.41, 5.51, 4.59], "O50": [5.92, 5.77, 0.06], "O51": [4.77, 2.57, 9.85], "O52": [8.52, 5.19, 10.15], "O53": [1.61, 4.31, 2.65], "O54": [6.11, 6.34, 3.42], "O55": [0.61, 6.15, 0.96], "O56": [1.29, 9.89, 4.38], "O57": [5.68, 4.97, 5.69], "O58": [5.03, 10.1, 7.43], "O59": [9.62, 1.39, 7.53], "O60": [6.12, 9.73, 3.87], "O61": [10.45, 3.32, 0.46], "O62": [2.68, 2.33, 1.16], "O63": [8.12, 0.9, 2.69], "O64": [4.63, 2.36, 6.94], "O65": [4.52, 8.06, 9.48], "O66": [2.53, 2.45, 4.56], "O67": [10.39, 3.8, 8.21], "O68": [9.96, 8.0, 9.45], "O69": [9.0, 1.08, -0.07], "O70": [9.61, 8.75, 6.77], "O71": [0.25, 1.66, 2.55], "O72": [1.13, 7.42, 6.07], "O73": [-0.03, 3.13, 5.34], "O74": [9.53, 0.26, 4.97], "O75": [7.96, 9.85, 8.13], "O76": [8.36, 6.48, 7.75], "O77": [3.07, 4.66, 9.46], "O78": [8.13, 3.71, 6.42], "O79": [8.14, 6.05, 5.21], "O80": [3.52, 0.34, 9.36], "O81": [7.22, 0.48, 5.85], "O82": [3.3, 7.98, 4.54], "O83": [6.11, 8.03, 5.73], "O84": [5.53, 1.43, 2.25], "O85": [2.94, 5.44, 4.57], "O86": [2.28, 4.03, 6.73], "O87": [1.94, 0.85, 6.87], "O88": [2.26, 8.82, 7.86], "O89": [4.11, 0.25, 5.17], "O90": [1.86, 2.53, 9.07], "O91": [3.5, 10.23, 2.47], "O92": [10.05, 9.51, 1.48], "O93": [7.49, 3.19, 0.99], "O94": [1.05, 7.36, 3.04], "O95": [9.29, 4.79, 2.52], "O96": [6.24, 5.06, 8.22], "O97": [1.91, 8.72, 0.55], "O98": [3.41, 6.4, 1.8], "O99": [7.15, 3.38, 3.81], "O100": [6.13, 0.09, 10.0], "O101": [7.28, 7.84, 9.6], "O102": [3.73, 6.42, 7.29], "O103": [4.6, 3.99, 2.98], "O104": [8.44, 8.5, 3.86], "Ti105": [6.69, 2.31, 6.57]}}, "gap_in_hse06_ev": 5.35, "gap_in_r2scan_ev": 4.29, "levels": [{"charges": "+2/+1", "above_valence_edge_in_hse06_ev": 2.76, "below_conduction_edge_in_hse06_ev": 2.59, "above_valence_edge_in_r2scan_ev": 2.25}, {"charges": "+1/0", "above_valence_edge_in_hse06_ev": 4.06, "below_conduction_edge_in_hse06_ev": 1.29, "above_valence_edge_in_r2scan_ev": 3.23}, {"charges": "0/−1", "above_valence_edge_in_hse06_ev": 5.24, "below_conduction_edge_in_hse06_ev": 0.11, "above_valence_edge_in_r2scan_ev": 4.63, "notes_on_hse06": ["Here a carrier lies mainly on the film's atoms beyond the defect's first neighbours at charge −1, in a trap that the film has anyway or that the defect made."]}], "vertical_levels": [{"from_charge": "+2", "to_charge": "+1", "above_valence_edge_in_hse06_ev": 4.59, "below_conduction_edge_in_hse06_ev": 0.76}, {"from_charge": "+1", "to_charge": "+2", "above_valence_edge_in_hse06_ev": 0.87, "below_conduction_edge_in_hse06_ev": 4.47}, {"from_charge": "+1", "to_charge": "0", "above_valence_edge_in_hse06_ev": 5.68, "below_conduction_edge_in_hse06_ev": -0.33, "notes_on_hse06": ["Here it lies within the conduction band."]}, {"from_charge": "0", "to_charge": "+1", "above_valence_edge_in_hse06_ev": 2.36, "below_conduction_edge_in_hse06_ev": 2.99}], "u_by_charge_in_hse06_ev": {"+1": 1.3}, "states_in_hse06": [{"charge": "+2", "unpaired_electrons": 0, "lowest_of_the_charges_tried_at_fermi_levels": "below 2.76 eV", "formation_energy_in_r2scan_ev": -3.88, "correction_included_in_hse06_ev": 0.97, "bonds_of_the_added_Ti": "O at 1.75, O at 1.83, O at 1.86, O at 1.92 Å", "unpaired_electrons_tried_in_either_method": [0], "starts": {"HSE06": 1, "r²SCAN": 7}, "largest_force_ev_per_angstrom": 0.025, "relaxed_positions_of_atoms_that_moved_over_0.15_angstrom": {"Al7": [7.9, 10.16, 3.81], "Al30": [5.15, 1.04, 9.05], "Mg33": [4.03, 4.55, 6.63], "Mg37": [4.61, 6.94, 5.48], "Mg38": [6.22, 3.78, 10.07], "Mg39": [0.39, 1.35, 4.45], "Mg44": [10.36, 8.78, 3.19], "O58": [4.93, 10.2, 7.51], "O59": [9.45, 1.37, 7.56], "O60": [6.15, 9.94, 3.93], "O63": [8.12, 0.9, 2.53], "O64": [4.66, 2.58, 6.55], "O74": [9.24, 0.34, 4.96], "O75": [7.82, 9.78, 8.0], "O78": [7.97, 3.66, 6.53], "O80": [3.52, 0.27, 9.5], "O81": [6.94, 0.85, 6.04], "O86": [2.18, 3.93, 6.68], "Ti105": [6.51, 2.42, 6.68]}}, {"charge": "+1", "unpaired_electrons": 1, "carriers": "on or beside the defect", "lowest_of_the_charges_tried_at_fermi_levels": "above 2.76 eV and below 4.06 eV", "formation_energy_in_r2scan_ev": -1.63, "correction_included_in_hse06_ev": 0.31, "bonds_of_the_added_Ti": "O at 1.91, O at 1.99, O at 1.99, O at 2.04 Å", "atoms_with_most_spin": [{"atom": "Ti105", "spin": 0.92}], "other_minima": [{"uncorrected_energy_over_this_in_hse06_ev": 0.1, "unpaired_electrons": 1}], "unpaired_electrons_tried_in_either_method": [1], "starts": {"HSE06": 2, "r²SCAN": 9}, "largest_force_ev_per_angstrom": 0.043, "relaxed_positions_of_atoms_that_moved_over_0.15_angstrom": {"Al30": [5.21, 1.07, 8.98], "Mg33": [4.14, 4.48, 6.82], "O64": [4.68, 2.52, 6.56]}}, {"charge": "0", "unpaired_electrons": 2, "carriers": "on or beside the defect", "lowest_of_the_charges_tried_at_fermi_levels": "above 4.06 eV and below 5.24 eV", "formation_energy_in_r2scan_ev": 1.6, "bonds_of_the_added_Ti": "O at 2.10, O at 2.19, O at 2.25, O at 2.27, O at 2.50, O at 2.56 Å", "atoms_with_most_spin": [{"atom": "Ti105", "spin": 1.76}], "unpaired_electrons_tried_in_either_method": [0, 2], "starts": {"HSE06": 2, "r²SCAN": 11}, "largest_force_ev_per_angstrom": 0.007, "relaxed_positions_of_atoms_that_moved_over_0.15_angstrom": {"O77": [3.2, 4.59, 9.33], "Ti105": [6.61, 2.49, 6.2]}}, {"charge": "−1", "unpaired_electrons": 1, "carriers": "some trapped elsewhere in the film", "lowest_of_the_charges_tried_at_fermi_levels": "above 5.24 eV", "formation_energy_in_r2scan_ev": 6.23, "correction_included_in_hse06_ev": 0.1, "bonds_of_the_added_Ti": "O at 2.11, O at 2.21, O at 2.24, O at 2.27, O at 2.52, O at 2.52 Å", "atoms_with_most_spin": [{"atom": "Ti105", "spin": 1.77}, {"atom": "Al10", "spin": -0.39, "from_the_added_atom_angstrom": 5.3, "bonds": "O at 1.72, O at 1.82, O at 1.86, O at 1.99 Å"}, {"atom": "Al17", "spin": -0.17, "from_the_added_atom_angstrom": 5.5, "bonds": "O at 1.75, O at 1.76, O at 1.83, O at 1.84 Å"}], "other_minima": [{"uncorrected_energy_over_this_in_hse06_ev": 0.3, "unpaired_electrons": 3}], "unpaired_electrons_tried_in_either_method": [1, 3], "starts": {"HSE06": 2, "r²SCAN": 12}, "largest_force_ev_per_angstrom": 0.018, "relaxed_positions_of_atoms_that_moved_over_0.15_angstrom": {"Al10": [3.25, 3.24, 10.32], "Al17": [3.21, 4.93, 2.68], "Mg35": [4.55, 6.13, 9.12], "O46": [1.29, 6.02, 8.56], "O53": [1.52, 4.22, 2.75], "O57": [5.71, 4.82, 5.76], "O62": [2.64, 2.13, 1.23], "O64": [4.52, 2.3, 7.05], "O77": [3.39, 4.55, 9.06], "O90": [1.89, 2.63, 9.2], "Ti105": [6.6, 2.5, 6.23]}}]}